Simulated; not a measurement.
{"formula": "AlVTe2O8", "space_group": "P2_1/c", "property": "relaxed structure and ground state", "method": {"name": "vdW-DF2", "program": "VASP 6.6.1", "in_general": "The crystal is relaxed with density functional theory in VASP, a plane-wave PAW code, using vdW-DF2, a nonlocal van der Waals functional, with spin. DFT starts from a learned potential's guess (PET-MAD or PET-OMat) where that lies near the starting structure, and from the starting structure too where the guess goes far. A few collinear magnetic orders are tried wherever a moment survives, and the relaxation keeps the starting symmetry unless such an order lowers it. All this is at 0 K, for perfectly ordered crystals, without zero-point energy, spin–orbit coupling or a Hubbard U. VASP gives the energies, forces and stresses, and our own optimiser moves the atoms and the cell, with the stress corrected for the finite cutoff."}, "values": {"volume_Å3_per_atom": 14.14, "density_g_per_cm3": 4.51, "formation_energy_eV_per_atom": -2.051, "band_gap_eV": 2.56, "least_direct_gap_eV": 2.56, "magnetic_order": "none"}, "structure": {"cell": {"a": 8.281, "b": 4.914, "c": 18.107, "beta": 112.92}, "sites": [["Al", "4e", 0.0096, 0.2501, 0.1743], ["V", "4e", 0.274, 0.2327, 0.4283], ["Te", "4e", 0.2126, 0.6589, 0.0718], ["Te", "4e", 0.3232, 0.7343, 0.7788], ["O", "4e", 0.0423, 0.0819, 0.5834], ["O", "4e", 0.1045, 0.0382, 0.9023], ["O", "4e", 0.0989, 0.5638, 0.2515], ["O", "4e", 0.2127, 0.5599, 0.8619], ["O", "4e", 0.2218, 0.0688, 0.2108], ["O", "4e", 0.3316, 0.1186, 0.5328], ["O", "4e", 0.3792, 0.6049, 0.1823], ["O", "4e", 0.4433, 0.1251, 0.9166]], "relaxed_in": "vdW-DF2", "starting_structure": "a measured one from the Crystallography Open Database", "before_relaxation": {"space_group": "P2_1/c", "cell": {"a": 7.935, "b": 4.841, "c": 17.697, "beta": 112.86}, "sites": [["Al", "4e", 0.0121, 0.2488, 0.1756], ["V", "4e", 0.2713, 0.2241, 0.4285], ["Te", "4e", 0.2065, 0.6642, 0.0697], ["Te", "4e", 0.3295, 0.7344, 0.7791], ["O", "4e", 0.0339, 0.0806, 0.5798], ["O", "4e", 0.0967, 0.0465, 0.9007], ["O", "4e", 0.0995, 0.5707, 0.2507], ["O", "4e", 0.2224, 0.5689, 0.8616], ["O", "4e", 0.2324, 0.0759, 0.2144], ["O", "4e", 0.3317, 0.1088, 0.534], ["O", "4e", 0.3723, 0.6117, 0.1797], ["O", "4e", 0.4444, 0.1263, 0.9202]]}}, "measured": ["Measured at 298 K: a = 7.935 Å, b = 4.841 Å, c = 17.697 Å and β = 112.86° (Bae et al., Inorganic Chemistry, 2016; COD 4344686). The relaxed volume is 8.3% larger. In the measured cell, the relaxed fractional coordinates put every atom within 0.09 Å of its measured place."], "notes_on_the_results": {"notes": ["Relaxed AlVTe₂O₈: space group P2_1/c, 48 atoms in the primitive cell, 14.14 Å³ per atom, 4.51 g/cm³", "Neighbours: Al has 6 O at 1.85 to 2.10 Å [AlO₆ octahedron, uneven bonds, angles 81 to 98°]. V has 4 O at 1.65 to 1.85 Å [VO₄ tetrahedron, uneven bonds]. Te1 has 3 O (1 at 1.91, 1 at 1.96 and 1 at 1.97 Å) [TeO₃ trigonal pyramid]. Te2 has 4 O at 1.91 to 2.22 Å. O1 and O5 have 1 Te at 1.91 Å and 1 Al at 1.85 to 1.95 Å (Te–O–Al 135 to 137°). O2 has 1 V at 1.72 Å and 1 Al at 1.95 Å (V–O–Al 142°). O3 has 1 Te at 1.99 Å and 2 Al at 2.02 and 2.10 Å. O4 has 1 V at 1.82 Å, 1 Al at 1.94 Å (V–O–Al 126°) and 1 Te at 2.22 Å. O6 has 1 V at 1.85 Å and 1 Te at 1.97 Å (V–O–Te 128°). O7 has 2 Te at 1.96 and 2.13 Å (120° apart). O8 has 1 V at 1.65 Å. The shortest Al–V distance is 3.35 Å and Al–Al 3.73 Å.", "The strongest bonds, judged by their lengths, form layers, and the shortest contact between those is Te–O at 2.83 Å.", "Formation energy: −2.051 eV per atom, from fcc Al (space group Fm-3m), bcc V (space group Im-3m), trigonal Te (space group P3_121) and O₂ molecules.", "Magnetism: no moments survive from a start with parallel spins.", "Band gap (vdW-DF2): 2.56 eV, direct, at the zone-boundary point k = (0.5, 0, 0). Here k is in the reciprocal axes of the conventional cell."]}, "run_times": {"this_calculation": ["The learned potential PET-OMat, first guess at the structure, which DFT may not use (48 atoms): 19 s on 4 vCPUs (AMD EPYC).", "VASP, vdW-DF2 single point (48 atoms, 8 k-points, spin-polarised, light settings): 6.5 min on 32 vCPUs (AMD EPYC).", "The learned potential PET-OMat, finite-difference Hessian to precondition DFT's relaxation, 2 runs (48 atoms): 13 to 14 s each on 4 vCPUs (Intel Xeon).", "VASP, vdW-DF2 relaxation, 2 runs (48 atoms): 17 min (30 k-points, 3 steps) and 25 min (8 k-points, 7 steps) on 32 vCPUs (AMD EPYC).", "VASP, vdW-DF2 single point with band energies (48 atoms, 12 k-points, bands at 85 k-points): 22 min on 32 vCPUs (Intel Xeon).", "Together these used 38 vCPU-hours."]}}